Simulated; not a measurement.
{"material": "amorphous As₂₄Se₅₃Te₂₃", "family": "selector and phase-change alloys", "design": {"base": "Se", "second": "As", "second_percent": 24, "third": "Te", "third_percent": 23, "fourth": null, "fourth_percent": 0}, "nominal_atomic_percent": {"As": 24.0, "Se": 53.0, "Te": 23.0}, "method": "One cell of this glass, which learned potentials quenched from the melt and DFT then relaxed. One cell's values scatter about the glass's. The melts were cooled under a load, which was chosen to bring six trial glasses near their measured densities. So fast a quench leaves more disorder than a real glass has, and the composition may really crystallise or unmix. VASP then calculated the cells in r²SCAN+rVV10 at one k-point, without spin. A cell counts as relaxed if no force is over 0.15 eV/Å. A learned potential proposes how the ions follow a strain or a field, and directions in which it slides are pinned. That can leave one cell's modulus a fifth too high. The moduli are Voigt's averages, an upper bound. Neighbours are counted within 0.4 Å of the sum of their covalent radii but not across four-membered rings, and their means are over the atoms. The mean bond length averages each kind of bond's median. The formation energy is from the elements' crystals and molecules, whose runs had their own cutoff and k-meshes, with no correction. The electrons' responses are plain r²SCAN's. The spectrum is of independent electrons on a finer mesh, with the empty bands raised by HSE06's shift. Tauc's line is fitted where α is 100,000 to 400,000 per cm. The index is at 1550 nm, from that spectrum alone. The index leaves out the defects' absorption, below the Tauc gap or under 0.25 eV in r²SCAN. A nearly gapless cell's index can be a fifth from the others'.", "check_against_measurements": {"summary": "Against measurements on chalcogenide films and glasses, this method's mean error, and its root-mean-square error in a change, were: density 3% low and 4% (32 cases, and 1 with no value); Young's modulus 14% low and 20% (32 cases); index 7% high and 11% (18 cases); dielectric constant κ 4% high and 24% (8 cases, and 2 with no value); Tauc gap 22% low and 29% (27 cases). Over amorphous materials of all sorts, they were 1% high and 2% for 50 bond lengths, and 1% high and 13% for 53 coordination numbers. Between like materials the Tauc gap did no better than predicting no change. There were too few cases to judge dielectric constant κ. No formation energy or thermal conductivity was compared.", "properties": {"density": {"bar": "met", "least_change_taken_as_resolved": "10%"}, "Young's modulus": {"bar": "missed, with an error in a change of 20%, against a bar of 13% and 44% for predicting no change", "least_change_taken_as_resolved": "22%"}, "refractive index": {"bar": "missed, with an error in a change of 11%, against a bar of 3.5% and 22% for predicting no change", "least_change_taken_as_resolved": "13%"}, "mean bond length": {"bar": "missed, with an error in a change of 2.7% among films, against a bar of 2% and 22% for predicting no change", "least_change_taken_as_resolved": "4%"}, "mean coordination number": {"bar": "missed, with an error in a change of 13% (15% among films), against a bar of 10% and 69% for predicting no change", "least_change_taken_as_resolved": "17%"}}, "failed": {"Tauc gap, between like materials": "an error in a change of 29%, against a bar of 9% and 24% for predicting no change"}}, "atoms_in_the_cell": {"As": 24, "Se": 53, "Te": 23}, "density_g_per_cm3": 4.887, "youngs_modulus_gpa": 14.77, "mean_coordination": 2.32, "mean_bond_length_angstrom": 2.508, "formation_energy_ev_per_atom": 0.019, "refractive_index": 3.453, "tauc_gap_ev": 0.978, "bulk_modulus_gpa": 13.039, "shear_modulus_gpa": 5.632, "hse06_gap_between_levels_at_gamma_ev": 0.44, "failures": ["It gave no response to a field. Its gap in r²SCAN is under 0.25 eV, which is too narrow for a finite field."], "structure_from_the_learned_potential": {"cubic_cell_side_angstrom": 14.494, "positions_angstrom": {"As": [[13.76, 0.636, 11.185], [7.572, 1.615, 7.906], [4.351, 4.845, 3.266], [12.412, 3.711, 11.4], [5.282, 9.775, 10.538], [4.346, 13.3, 1.536], [7.504, 8.853, 13.308], [6.195, 4.347, 5.978], [12.023, 6.768, 5.191], [5.527, 13.162, 11.581], [14.39, 9.481, 6.285], [1.536, 13.886, 13.489], [1.045, 11.072, 0.951], [6.9, 10.947, 2.244], [8.798, 13.901, 4.974], [5.475, 2.069, 11.742], [8.667, 12.937, 8.31], [9.509, 11.421, 13.558], [1.519, 13.692, 3.44], [3.294, 11.278, 5.959], [7.128, 4.45, 9.73], [11.782, 5.329, 8.554], [2.703, 12.344, 9.657], [10.205, 13.38, 1.769]], "Se": [[6.762, 7.371, 7.661], [2.749, 0.424, 11.768], [1.583, 14.158, 7.316], [12.888, 6.748, 10.203], [13.64, 4.394, 13.372], [5.591, 2.872, 8.661], [13.935, 10.016, 8.566], [12.633, 9.472, 3.026], [7.219, 0.422, 11.406], [10.32, 14.047, 6.865], [9.023, 8.08, 11.535], [10.369, 4.772, 12.045], [3.372, 10.879, 11.551], [2.938, 11.802, 2.83], [0.413, 1.352, 14.394], [11.352, 11.624, 0.591], [1.605, 4.883, 9.747], [3.155, 10.45, 8.186], [10.088, 12.951, 11.752], [11.603, 1.472, 11.885], [4.829, 13.483, 9.296], [14.102, 13.011, 12.196], [14.271, 12.969, 1.734], [0.874, 5.966, 4.008], [14.043, 10.106, 13.548], [7.075, 11.301, 11.193], [4.778, 1.646, 14.056], [6.617, 5.46, 3.814], [5.86, 9.206, 3.671], [10.372, 4.236, 14.372], [7.654, 2.421, 5.62], [1.249, 3.954, 2.818], [9.047, 3.078, 9.119], [8.285, 13.235, 0.289], [5.403, 10.549, 0.43], [10.268, 7.078, 7.854], [5.521, 8.029, 12.237], [12.974, 1.208, 3.552], [9.662, 12.005, 3.738], [7.498, 6.931, 0.315], [13.304, 5.32, 6.714], [4.132, 3.376, 5.13], [7.122, 12.832, 6.429], [6.884, 3.974, 12.097], [3.561, 13.706, 6.095], [0.908, 11.547, 5.576], [0.43, 9.292, 2.555], [8.038, 1.965, 1.91], [3.115, 0.7, 2.434], [13.158, 14.352, 8.994], [9.792, 6.09, 5.749], [12.339, 5.518, 3.154], [6.096, 13.1, 3.186]], "Te": [[4.298, 6.738, 7.774], [10.158, 4.18, 3.0], [9.604, 1.744, 14.339], [10.902, 2.123, 4.748], [6.035, 3.303, 1.042], [13.658, 2.177, 7.977], [1.915, 2.151, 8.32], [1.177, 2.997, 12.577], [0.554, 2.256, 4.606], [0.504, 7.67, 9.185], [1.278, 6.686, 0.627], [1.247, 8.381, 12.898], [11.211, 9.036, 12.5], [11.485, 11.523, 10.161], [12.214, 10.584, 5.342], [9.247, 7.961, 1.822], [3.188, 7.119, 4.348], [11.515, 7.45, 0.345], [6.957, 9.801, 6.724], [3.007, 4.926, 13.9], [4.064, 8.516, 1.882], [9.398, 10.43, 8.283], [3.852, 5.798, 10.433]]}}, "structure_relaxed_by_dft": {"cubic_cell_side_angstrom": 14.471, "positions_angstrom": {"As": [[13.751, 0.45, 11.081], [7.587, 1.399, 7.794], [4.546, 5.126, 3.482], [12.489, 3.514, 11.387], [4.981, 9.564, 10.508], [4.053, 13.504, 1.368], [7.288, 8.745, 13.248], [6.588, 4.349, 6.029], [12.04, 6.932, 5.33], [5.345, 12.938, 11.555], [14.268, 9.649, 6.193], [1.446, 13.572, 13.436], [0.933, 10.979, 1.038], [6.78, 11.297, 1.798], [8.642, 13.636, 4.771], [5.508, 1.946, 11.785], [8.482, 12.722, 8.104], [9.413, 11.374, 13.33], [1.316, 13.808, 3.363], [3.29, 11.339, 5.799], [7.492, 4.197, 9.769], [11.741, 5.278, 8.697], [2.548, 12.493, 9.443], [10.239, 13.218, 1.659]], "Se": [[6.723, 7.11, 8.094], [2.745, 0.265, 11.872], [1.776, 14.126, 7.398], [12.912, 6.78, 10.258], [13.547, 4.134, 13.47], [5.777, 2.85, 8.633], [13.992, 10.091, 8.55], [12.388, 9.671, 3.04], [7.128, 0.166, 11.539], [10.118, 13.907, 6.729], [8.875, 7.899, 11.552], [10.462, 4.715, 11.871], [3.141, 10.745, 11.486], [2.802, 11.981, 2.818], [0.228, 1.007, 14.329], [11.324, 11.541, 0.3], [1.456, 4.746, 9.77], [3.195, 10.571, 8.049], [9.972, 12.814, 11.44], [11.565, 1.295, 11.746], [4.738, 13.511, 9.292], [14.04, 12.75, 11.993], [14.074, 12.937, 1.718], [1.292, 6.415, 4.978], [14.239, 9.901, 13.483], [6.86, 11.064, 11.007], [4.838, 1.793, 14.161], [6.89, 5.584, 3.931], [6.013, 9.494, 3.347], [10.423, 4.358, 14.264], [7.844, 2.322, 5.529], [1.473, 4.616, 3.406], [9.205, 2.578, 9.114], [8.423, 13.381, 0.079], [5.06, 10.786, 0.172], [10.147, 7.021, 8.016], [5.377, 7.772, 12.194], [13.337, 1.791, 3.239], [9.412, 11.713, 3.501], [7.373, 6.932, 0.402], [13.079, 5.195, 6.737], [4.345, 3.674, 5.357], [6.992, 12.518, 6.183], [7.061, 3.744, 12.096], [3.633, 13.765, 5.98], [0.882, 11.678, 5.514], [0.182, 9.268, 2.705], [8.193, 2.046, 1.92], [2.878, 0.915, 2.377], [13.213, 14.205, 8.845], [9.748, 6.361, 5.804], [12.368, 5.735, 3.248], [5.987, 13.417, 2.813]], "Te": [[4.197, 6.725, 8.009], [10.261, 4.298, 2.942], [9.76, 1.795, 14.325], [11.117, 2.137, 4.477], [6.207, 3.43, 1.111], [13.659, 2.072, 7.888], [1.922, 2.285, 8.45], [1.177, 2.778, 12.713], [0.781, 2.543, 4.751], [0.477, 7.739, 9.149], [1.049, 6.467, 0.763], [1.826, 8.447, 13.347], [11.041, 8.903, 12.5], [11.423, 11.316, 9.966], [12.152, 10.954, 5.312], [9.087, 8.187, 1.78], [3.641, 7.48, 4.612], [11.417, 7.5, 0.429], [6.891, 9.443, 7.011], [2.796, 4.545, 14.395], [4.008, 8.877, 1.82], [9.571, 10.305, 7.882], [3.763, 5.447, 10.51]]}}, "run_times": ["melt and quench on a learned NEP in LAMMPS, and an anneal on PET-MAD-S 1.6, 6 runs (100 atoms): 816 to 1,873 s each on 4 vCPUs (AMD EPYC).", "r²SCAN+rVV10 relaxation in VASP, 6 runs (100 atoms): 848 to 1,778 s each on 16 vCPUs (AMD EPYC, Intel Xeon).", "a step, with no result, 4 runs: 107 to 150 s each on 16 vCPUs (AMD EPYC).", "r²SCAN+rVV10 elastic constants in VASP, with no result, 2 runs: 979 to 1,595 s each on 16 vCPUs (AMD EPYC, Intel Xeon).", "HSE06 levels in VASP, 4 runs (100 atoms): 183 to 316 s each on 16 vCPUs (AMD EPYC, Intel Xeon).", "r²SCAN optical spectrum in VASP, 4 runs (100 atoms): 618 to 1,442 s each on 16 vCPUs (AMD EPYC).", "r²SCAN+rVV10 elastic constants in VASP, 4 runs (100 atoms): 631 to 2,516 s each on 16 vCPUs (AMD EPYC, Intel Xeon)."]}